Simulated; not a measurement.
{"formula": "Au11Bi3", "space_group": "Immm", "property": "orbital make-up of the electronic states", "method": {"name": "r²SCAN, with Löwdin's projections of the states", "program": "our DFT code", "known_error": "In our tests on 61 crystals, our DFT code and VASP agreed within 0.05 eV on a centre and 1 point on a share nine times in ten, but another choice of orbitals often changes a share by 10 to 60% of itself, and typically moves a centre by 0.1 eV, or by 0.3 for an early metal's d and 0.7 for a metal's p."}, "notes": ["Our DFT code projects the states on free atoms' orbitals, made orthogonal by Löwdin's method, and our own script averages over energy, so counts and shares are approximate.", "A shell's centre is the mean energy of the middle 80% of its filled states, over all its element's atoms, and its marks are the means around their 10% and 90% points. Its count includes its share of the bonds, so a formally empty shell has one too.", "Energies are from the Fermi level, and states are counted down to −12 eV, or −17 for Bi 6s and Bi 6p. A shell may have gaps between its marks, so its centre is a mean and needn't be a level. Weight in a distant band can pull a mark far out, and the centre too.", "Densities of states are of both spins, and are converged to about 5%, except beside narrow peaks and in dips. Those at the Fermi level are averaged over about 0.1 eV, so beside a steep edge they take in its tail.", "These states are calculated without spin–orbit coupling, which would split Au 5d and Bi 6p."], "caution": "Some of these results are doubtful; see the notes after them.", "values": {"filled_shells": {"Au 5d": {"electrons_per_atom": 9.7, "centre_eV": -4.37, "lower_mark_eV": -6.1, "upper_mark_eV": -2.6}, "Bi 6s": {"electrons_per_atom": 2.0, "centre_eV": -11.12, "lower_mark_eV": -12.5, "upper_mark_eV": -4.1}, "Bi 6p": {"electrons_per_atom": 3.2, "centre_eV": -3.73, "lower_mark_eV": -7.0, "upper_mark_eV": -0.6}}, "states_at_the_fermi_level_per_eV_per_atom": 0.27, "mean_states_per_eV_per_atom_in_ranges_from_the_fermi_level": {"−1.5 to 0 eV": 0.32, "−0.3 to 0 eV": 0.31, "0 to 0.3 eV": 0.33, "0 to 1.5 eV": 0.36}, "shares_at_the_fermi_level_percent": {"Bi 6p": 37, "Au 5d": 21, "Bi 6s": 1, "the rest": 41}, "states_at_the_fermi_level_per_eV_per_atom_of_its_element": {"Au 5d": 0.072, "Bi 6s": 0.012, "Bi 6p": 0.46}}, "structure": {"cell": {"a": 4.188, "b": 11.29, "c": 12.229}, "sites": [["Au", "2a", 0, 0, 0], ["Au", "4h", 0, 0.3342, 0.5], ["Au", "8l", 0, 0.1276, 0.3717], ["Au", "8l", 0, 0.2054, 0.1568], ["Bi", "2d", 0.5, 0, 0.5], ["Bi", "4j", 0.5, 0, 0.2042]], "relaxed_in": "r²SCAN", "starting_structure": "a calculated one from the Alexandria database"}, "ground_state": {"method": "r²SCAN", "program": "our DFT code", "energy_above_hull_meV_per_atom": 70, "magnetic_order": "none"}, "notes_on_the_results": {"notes": ["Within 1.5 eV of the Fermi level the density of states, per eV and atom and averaged over about 0.1 eV, is highest (0.40) at the lower end of that range. Within 1.5 eV of the Fermi level it is lowest (0.26) at −0.05 eV.", "The rest of the states lies in shells that aren't named, such as most elements' outer s, or in no orbital, as between the atoms. At the Fermi level it is so large that the named shells are a poor description. Most metals' empty p shells aren't projected on, so their neighbours' counts and shares take in part of that weight."]}, "run_times": {"this_property": ["Our DFT code, r²SCAN single point with density of states (14 atoms, 9×9×9 k-mesh, 17×17×17 k-mesh for the density of states): 3.1 min on 16 vCPUs (Intel Xeon)."]}}